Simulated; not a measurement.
{"material": "amorphous In₃₈Sn₃₄W₁₈Si₁₀ oxide", "nominal_atomic_percent": {"In": 12.71, "O": 66.56, "Si": 3.34, "Sn": 11.37, "W": 6.02}, "how_its_cells_were_made": "The learned potential PET-MAD-S 1.6 cooled 6 melts of about 98 atoms (starting temperature 3200 to 3700 K) at 71 to 82 K/ps, with its pressure corrected to DFT's, to 45% of their starting temperature, and then to 300 K in a few ps. VASP, in r²SCAN+rVV10 without spin, then relaxed each glass's atoms and volume at 0 K. Springs kept the hot anions from pairing. So fast a quench leaves more disorder than a real glass has, and the composition may really crystallise or unmix.", "cell": "Number 1 of 6. One cell's values scatter about the glass's.", "atoms_in_the_cell": {"In": 12, "O": 64, "Si": 3, "Sn": 11, "W": 6}, "structure": {"method": "A learned potential's quench, last relaxed in r²SCAN+rVV10 by our DFT code.", "cubic_cell_side_angstrom": 10.731, "positions_angstrom": {"In": [[8.2, 5.09, 0.16], [7.9, 7.0, 7.27], [0.83, 5.04, 2.34], [7.33, 10.23, 7.11], [0.42, 6.42, 5.31], [10.32, 4.87, 8.34], [5.09, 6.5, 1.04], [2.25, 9.46, 4.31], [8.43, 8.99, 4.28], [7.39, 0.75, 10.51], [4.13, 1.08, 5.63], [5.08, 10.13, 2.23]], "O": [[7.58, 4.06, 4.15], [6.36, 9.73, 0.31], [3.75, 0.15, 3.73], [0.11, 8.51, 8.46], [1.71, 0.11, 8.7], [3.75, 6.53, 7.91], [5.96, 1.99, 4.82], [7.94, 0.32, 5.19], [1.28, 6.77, 1.25], [4.8, 8.64, 9.28], [8.78, 0.16, 1.42], [0.56, 1.33, 2.14], [3.73, 8.17, 5.17], [2.07, 8.53, 10.56], [3.17, 3.05, 5.14], [3.48, 6.07, 10.63], [2.35, 3.57, 2.42], [10.12, 9.94, 3.49], [8.67, 3.93, 9.2], [3.88, 8.21, 1.74], [8.49, 8.73, 6.3], [10.22, 4.16, 1.08], [4.54, 0.55, 9.13], [4.79, 6.06, 3.01], [6.81, 5.19, 7.87], [0.47, 2.97, 8.0], [7.75, 3.13, 1.26], [6.33, 8.81, 3.5], [7.38, 8.73, 8.69], [9.61, 7.19, 3.99], [8.04, 5.96, 2.08], [9.64, 5.95, 6.74], [10.14, 4.78, 3.95], [7.33, 6.58, 4.81], [6.16, 2.53, 9.96], [3.34, 0.1, 0.94], [4.68, 5.35, 5.34], [2.12, 10.61, 6.03], [7.62, 1.02, 8.43], [0.55, 2.28, 5.32], [5.24, 10.25, 6.6], [6.63, 7.14, 10.6], [9.92, 8.39, 0.95], [2.61, 8.86, 7.98], [1.51, 9.12, 2.38], [0.43, 10.59, 0.13], [6.14, 1.2, 1.66], [1.34, 5.96, 9.13], [6.08, 4.73, 0.58], [1.89, 2.26, 10.18], [1.44, 4.83, 6.4], [5.33, 3.0, 7.48], [5.05, 3.45, 2.8], [2.89, 2.0, 7.35], [5.86, 7.42, 6.58], [3.46, 4.3, 8.65], [2.01, 5.86, 3.88], [0.86, 8.45, 5.77], [9.47, 6.33, 9.75], [8.92, 2.03, 3.47], [10.4, 0.23, 7.51], [8.24, 2.81, 6.44], [4.08, 2.76, 0.48], [9.41, 1.78, 10.35]], "Si": [[2.3, 8.07, 1.4], [6.33, 8.55, 9.91], [2.96, 5.79, 9.17]], "Sn": [[9.58, 2.33, 1.6], [0.28, 1.36, 9.28], [5.42, 7.24, 4.52], [3.97, 2.4, 9.13], [3.59, 4.54, 3.82], [2.37, 1.84, 1.35], [4.96, 5.02, 7.23], [0.29, 7.46, 10.16], [7.24, 3.02, 8.23], [3.22, 9.99, 9.76], [4.33, 8.51, 7.14]], "W": [[10.35, 10.0, 1.66], [7.73, 2.12, 4.84], [0.94, 9.67, 7.26], [8.48, 5.59, 3.75], [5.81, 3.0, 1.26], [1.62, 3.04, 6.39]]}}, "density": {"method": "The volume that VASP's r²SCAN+rVV10 gave after the learned potential's quench.", "known_error": "It was 4% from the measured density (root mean square) in 45 oxide glasses and dense films.", "g_per_cm3": 6.58}, "thermal_conductivity": {"method": "Calculated by the harmonic theory of Allen and Feldman, in r²SCAN+rVV10 without spin, by our plane-wave PAW DFT code. That relaxed the cell's atoms again at its volume, to 0.003 eV/Å, and found its force constants by perturbation theory, at 500 eV and Γ. They were interpolated to 4×4×4 wavevectors, with the long-ranged forces of the Born charges. A mode's diffusivity sums its couplings to the others by the heat flux, and we gave that sum's delta function a Gaussian's standard deviation of 1.1 meV, which is four spacings of the lower half of the modes. The modes have Bose–Einstein statistics, and the structure is frozen at every temperature. Anharmonicity, the long free paths of sound waves, any electrons' heat and a film's interfaces are left out.", "known_error": "It usually reads low, and it failed its check on films. For about 55 bulk oxide glasses at room temperature, it gave a median 0.8 of the measured value, and 0.65 to 1.1 for eight in ten. About a quarter of those were measured as diffusivities, which we multiplied by our own heat capacities. For 19 oxide and nitride films the median was 0.8 too, but that range was 0.5 to 1.6, and it predicted the changes between one laboratory's films no better than assuming none. In–Zn and In–Ga–Zn oxides read 0.45 to 0.75, and no oxide of Hf or Zr could be checked. Other temperatures are nearly unchecked, and the cold values can be much lower still, as Si₃N₄'s was at 100 K.", "at_300_k_w_per_m_k": 0.674, "along_x_y_and_z_at_300_k_w_per_m_k": [0.587, 0.759, 0.677], "by_temperature_w_per_m_k": {"100 K": 0.382, "150 K": 0.5, "200 K": 0.58, "250 K": 0.635, "300 K": 0.674, "400 K": 0.724, "500 K": 0.751, "600 K": 0.768}}, "dielectric_response": {"method": "Perturbation theory in r²SCAN+rVV10 by our DFT code, on a shifted 2×2×2 mesh, with the ions' part from the harmonic modes at Γ. One soft mode can dominate that part in a cell.", "known_error": "These weren't themselves checked against measurements. In 356 oxide cells both constants were a median 2% above those of a method in VASP, whose static constant erred by about 25% against measured oxides. That one was 1.6 to 1.8 times too high for five of nine films with much La or Zr, and only 0.4 to 0.6 of the four highest measured constants, those of Nb₂O₅, SrTa₂O₆, LaLuO₃ and a bismuth borate.", "electronic_dielectric_constant": 4.19, "static_dielectric_constant": 15.2, "mean_born_charges_e": {"In": 3.53, "O": -2.09, "Si": 3.34, "Sn": 4.25, "W": 5.81}}, "run_times": ["r²SCAN+rVV10 relaxation, perturbation theory with a field and Allen–Feldman sums in our DFT code (96 atoms): 503 s on 16 vCPUs (AMD EPYC)."]}